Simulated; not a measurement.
{"formula": "Pd5Pt5Au2", "space_group": "P-1", "property": "electric field gradients and quadrupole couplings", "method": {"name": "r²SCAN", "program": "our DFT code", "known_error": "These runs use our DFT code's usual PAW data, as the ground state did."}, "notes": ["The gradients are for atoms at rest. Vzz is the tensor's principal value of largest size. A coupling is the size of eQVzz/h, for the isotope's tabulated quadrupole moment Q (Stone, IAEA, INDC(NDS)-0833, 2021). A site's number counts its element's sites in the structure's order.", "Spin–orbit coupling is left out, which can move the gradients at and beside Pt and Au. In our tests it moved some heavy elements' by next to nothing, and Bi's in Bi₂Se₃ by over half.", "The gradients are those of the magnetic state, whose order, uneven filling of the orbitals or slight distortion can give a site a gradient or an asymmetry that the structure's symmetry forbids. Where it makes a site's atoms differ, the largest is given. An NQR line leaves out the hyperfine field of that order, which would split it."], "caution": "Some of these results are doubtful; see the notes after them.", "values": {"sites": {"Pd1": {"Vzz_1e21_V_per_m2": -2.37, "asymmetry": 0.35, "isotope": "105Pd", "quadrupole_coupling_size_MHz": 37.9, "highest_NQR_line_MHz": 11.1}, "Pd2": {"Vzz_1e21_V_per_m2": -0.91, "asymmetry": 0.11, "isotope": "105Pd", "quadrupole_coupling_size_MHz": 14.5, "highest_NQR_line_MHz": 4.35}, "Pd3": {"Vzz_1e21_V_per_m2": 1.49, "asymmetry": 0.48, "isotope": "105Pd", "quadrupole_coupling_size_MHz": 23.7, "highest_NQR_line_MHz": 6.84}, "Pt1": {"Vzz_1e21_V_per_m2": -4.53, "asymmetry": 0.57}, "Pt2": {"Vzz_1e21_V_per_m2": 5.61, "asymmetry": 0.51}, "Pt3": {"Vzz_1e21_V_per_m2": -2.21, "asymmetry": 0.63}, "Au": {"Vzz_1e21_V_per_m2": -1.66, "asymmetry": 0.83, "Vzz_axis": "at 69° to its shortest bond (to Pd)", "isotope": "197Au", "quadrupole_coupling_size_MHz": 22.0, "highest_NQR_line_MHz": 12.2}}}, "structure": {"cell": {"a": 4.853, "b": 4.847, "c": 9.247, "alpha": 94.29, "beta": 95.5, "gamma": 119.92}, "sites": [["Pd", "1a", 0, 0, 0], ["Pd", "2i", 0.1614, 0.8293, 0.5006], ["Pd", "2i", 0.2518, 0.2512, 0.7493], ["Pt", "1h", 0.5, 0.5, 0.5], ["Pt", "2i", 0.0862, 0.4182, 0.2504], ["Pt", "2i", 0.3279, 0.6616, 0.0004], ["Au", "2i", 0.4175, 0.0839, 0.2511]], "relaxed_in": "r²SCAN", "starting_structure": "a calculated one from the Alexandria database"}, "ground_state": {"method": "r²SCAN", "program": "our DFT code", "energy_above_hull_meV_per_atom": 55, "magnetic_order": "ferromagnetic", "kind_of_order_is_decided_in_this_method": false}, "notes_on_the_results": {"notes": ["At Au, a coarser mesh of k-points changes the gradient by 6%.", "By Löwdin's projections in our DFT code, Au's d orbitals hold 9.67 electrons, and dxy + dx²−y² − (dxz + dyz)/2 − dz² is +0.01, with z along the axis of Vzz. These counts move charge from anions to cations, so they compare only between sites with like neighbours, and to about 0.03 electron. A positive imbalance makes Vzz more positive, but uneven p orbitals, which aren't counted, often outweigh it.", "The gradient at Pd1, Pd2, Pd3, Pt1, Pt2 and Pt3 is what is left of large parts that cancel. In our repeats of gradients over 0.3 × 10²¹ V/m² that passed our other checks, our DFT code's and VASP's sizes differed by over a quarter at 3 of 36 sites of Pd.", "The gradient at Au is less sure than the known error says. Those of linear gold(I) were 11 to 38% too small, and those of square-planar gold(III) up to 1.9 mm/s off, most of all where the measured one is near zero.", "At Pd1, Pd2, Pd3, Pt1, Pt2 and Pt3, a coarser mesh of k-points may change the gradient by up to a quarter, or by 0.04 × 10²¹ V/m² where it is small.", "We haven't compared a gradient at Pt1, Pt2 and Pt3 with measurement, so the known error doesn't cover it.", "Where the asymmetry is near 1, Vzz's sign and axis say little.", "The remaining notes are on the crystal's structure and ground state.", "The magnetic order is undecided, since the lowest states are too close to rank with confidence. DFT often gives a metal weak moments that the real one lacks, so this one's may not be real.", "The moments vanish in a run with spin–orbit coupling, so the magnetic order that is given may exist only without it."]}, "run_times": {"this_property": ["Our DFT code, r²SCAN single point with electric field gradients (12 atoms, 1,092 k-points, spin-polarised): 7.1 min on 16 vCPUs (Intel Xeon).", "Our DFT code, r²SCAN single point with electric field gradients on a coarser k-mesh as a check (12 atoms, 500 k-points, spin-polarised): 2.4 min on 16 vCPUs (Intel Xeon).", "Our DFT code, r²SCAN single point (12 atoms, 500 k-points, spin-polarised): 2.3 min on 16 vCPUs (Intel Xeon).", "Together these used 3.2 vCPU-hours."]}}